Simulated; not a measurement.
{"formula": "Ba2CdRuO6", "space_group": "C2/m", "property": "relaxed structure and formation energy", "method": {"name": "r²SCAN", "program": "dft", "known_error": "On oxides and halides in our tests, it missed measured formation enthalpies by 0.07 eV per atom and volumes by 1% on average. Its competing phases and elements may have used any of our builds. Put on one zero, their energies agreed within 0.13 meV per atom in nine of ten, but about one magnetic run in fifty ended in another state."}, "notes": ["A learned potential took the relaxation's first steps, and DFT finished it. No distortion of lower symmetry was looked for, except any that an order of spins or orbitals brings, so the crystal may be unstable against one.", "The hull is built from a list of measured and predicted phases of these elements, in the same method. Most of those were relaxed by a learned potential and then loosely by DFT, which in a few left the potential's cell as it was.", "In our tests the cohesive energies of 22 transition metals missed by 0.4 eV per atom on average, and a compound carries its elements' errors in proportion.", "The states at the Fermi level are averaged over about 0.1 eV.", "A label such as O1 counts that element's sites, in the structure's order.", "The formation energy is relative to bcc Ba, hcp Cd, hcp Ru and O₂ molecules.", "Our list of phases has no other structure of this formula, so none was compared.", "Without a U, r²SCAN can turn an insulating oxide or halide with moments into a metal.", "The calculation leaves out spin–orbit coupling, which is strong on Ru, and can change or remove the moments, and with them the order and any gap.", "r²SCAN can give a metal moments that are too large, or that the real one lacks, and can choose the wrong order."], "structure": {"cell": {"a": 10.166, "b": 5.866, "c": 5.889, "beta": 125.35}, "sites": [["Ba", "4i", 0.25, 0, 0.7496], ["Cd", "2a", 0, 0, 0], ["Ru", "2d", 0, 0.5, 0.5], ["O", "4i", 0.2699, 0, 0.2426], ["O", "8j", 0.014, 0.2693, 0.2843]], "relaxed_in": "r²SCAN", "before_relaxation": {"source": "a calculated one from the Alexandria database", "space_group": "C2/m", "cell": {"a": 10.302, "b": 5.936, "c": 6.002, "beta": 125.36}, "sites": [["Ba", "4i", 0.2495, 0, 0.7478], ["Cd", "2a", 0, 0, 0], ["Ru", "2d", 0, 0.5, 0.5], ["O", "4i", 0.2705, 0, 0.2249], ["O", "8j", 0.0242, 0.2684, 0.296]]}}, "values": {"formation_energy_eV_per_atom": -1.994, "energy_above_hull_meV_per_atom": 6, "cohesive_energy_eV_per_atom": 4.84, "band_gap_eV": 0.0, "states_at_fermi_level_per_eV_per_atom": 0.75, "unenhanced_sommerfeld_coefficient_mJ_per_K2_per_mol_of_atoms": 1.77, "density_g_per_cm3": 6.77, "volume_Å3_per_atom": 14.32, "magnetic_order": "ferromagnetic", "kind_of_order_is_decided_in_this_method": true, "net_moment_μB_per_formula_unit": 2.0, "dimensions_of_bonding": 3, "is_polar": false, "nearest_neighbours_Å": {"Ru–O": 1.91, "Cd–O": 2.24, "Ba–O": 2.79}, "neighbours": {"Ba": "12 O at 2.79 to 3.11 Å [BaO₁₂ cuboctahedron]", "Cd": "6 O (2 at 2.24 and 4 at 2.25 Å) [CdO₆ octahedron]", "Ru": "6 O (2 at 1.91 and 4 at 1.92 Å) [RuO₆ octahedron]", "O1": "1 Ru at 1.91 Å, 1 Cd at 2.24 Å (Ru–O–Cd 171°) and 4 Ba (1 at 2.79, 2 at 2.94 and 1 at 3.11 Å)", "O2": "1 Ru at 1.92 Å, 1 Cd at 2.25 Å (Ru–O–Cd 174°) and 4 Ba at 2.85 to 3.03 Å"}, "shortest_distances_of_other_pairs_Å": {"Ba–Ru": 3.59, "Ba–Cd": 3.59}, "lowest_mixture_of_other_formulas": [{"formula": "Ba3CdRu2O9", "space_group": "P6_3/mmc", "share_of_atoms": 0.75, "formation_energy_eV_per_atom": -2.081, "structure_is_by_analogy": true}, {"formula": "BaO2", "space_group": "I4/mmm", "share_of_atoms": 0.15, "formation_energy_eV_per_atom": -2.087, "structure_is_from": "the Materials Project"}, {"formula": "CdO", "space_group": "Fm-3m", "share_of_atoms": 0.1, "formation_energy_eV_per_atom": -1.257, "structure_is_from": "the Materials Project"}], "energy_above_that_mixture_meV_per_atom": 6}, "notes_on_the_results": {"notes": ["Through its 12 O, Ba shares faces with 6 Ba, 4 Cd and 4 Ru, and corners with 12 Ba. Through its 6 O, Cd shares faces with 8 Ba, and corners with 6 Ru. Through its 6 O, Ru shares faces with 8 Ba, and corners with 6 Cd.", "The relaxed crystal is itself among the listed phases, one from Alexandria."]}, "run_times": {"relaxation_and_ground_state": ["The learned potential PET-MAD, first guess at the structure, which DFT may not use (10 atoms): 10 s on 4 vCPUs (Intel Xeon).", "r²SCAN single point, 4 runs (10 atoms): from 7 s (5×5×5 k-mesh, light settings) to 16 s (5×5×5 k-mesh, spin-polarised, light settings) on 4 vCPUs (Intel Xeon), summing to 44 s.", "r²SCAN single point, 8 runs (spin-polarised): from 5 s (20 atoms, 64 k-points, light settings) to 22 s (20 atoms, 288 k-points) on 16 vCPUs, summing to 91 s.", "r²SCAN relaxation, 3 runs (spin-polarised): from 20 s (10 atoms, 300 k-points, 7 steps) to 44 s (20 atoms, 150 k-points, 7 steps) on 16 vCPUs, summing to 86 s.", "r²SCAN relaxation (20 atoms, 160 k-points, spin-polarised, 6 steps): 5 s on one H100 GPU.", "r²SCAN single point with band energies, 2 runs (10 atoms, 576 k-points, spin-polarised): 17 s (bands at 74 k-points) and 18 s (bands at 400 k-points) on 16 vCPUs (AMD EPYC).", "r²SCAN single point with band energies (10 atoms, 576 k-points, bands at 26 k-points, spin-polarised): 71 s on 4 vCPUs (Intel Xeon).", "Together these used 65 vCPU-minutes and 5 s of an H100."]}}